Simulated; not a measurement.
{"material": "TaCo₃ on β-Ga₂O₃(-201)", "family": "contacts to zinc oxide and gallium oxide", "design": {"semiconductor": "beta-Ga2O3", "face": "(-201)", "contact": "TaCo3"}, "name": "TaCo₃ on β-Ga₂O₃(-201)", "semiconductor": "beta-Ga2O3", "semiconductor_face": "(-201)", "contact": "TaCo3", "contact_structure": "relaxed from COD 1538487", "contact_space_group": "R-3m", "spin": "collinear, started from parallel moments", "terminating_element": null, "segregated_element": null, "method": "Periodic cells of alternating semiconductor and contact, each with two interfaces and its own orientation of the contact, which takes the strain. The learned potential PET-MAD chose each cell's endings and arrangement. The DFT code then relaxed all but the semiconductor's middle in r²SCAN (PAW, 480 eV). A barrier joins r²SCAN's Fermi level to the bulk's HSE06 band edges through the electrostatic potential in that middle. It and the interface energy are means of the cell's two interfaces. The interface energy is against the bulk semiconductor and the strained contact, whose strain energy is r²SCAN's, at the chemical potentials given, which are in the middle of any range that is left free, and against the pure element for any added atoms. What any stress in that crystal adds to their difference is taken out. The comparison with measurements doesn't test that strain energy. The interface energy with no reservoir has each cell at the potentials that favour it least, of those that the two crystals allow. A relaxation has settled once its forces are under 0.12 eV/Å and the next step promises under 0.03 eV, or once they are under 0.35 eV/Å and two steps have gained under 0.03 eV.", "check_against_measurements": {"summary": "This method failed its comparison with measurements on such contacts. Against published electron barriers of 28 contacts on ZnO and β-Ga₂O₃, it was 0.57 eV off (root mean square), and 0.28 eV too low on average. The difference between two contacts was 0.75 eV off, which is worse than the 0.25 eV of predicting none, as it makes barriers vary with the metal far more than measured ones do. Compounds and interface energies are unchecked. That comparison came before the search was made to favour stoichiometric faces, and a rerun of most of its cases was still worse than predicting none. The calculated gaps of ZnO and β-Ga₂O₃ are only 2.50 and 4.19 eV, against a measured 3.35 (as quoted in Allen's thesis, University of Canterbury, 2008) and 4.88 (as quoted by Mock et al., Physical Review B 96, 245205, 2017), so hole barriers are probably too low. So these values are this method's, and aren't known to be a real contact's.", "properties": {}}, "notes": ["with one cell, the barrier is that of the arrangement found, and another search could give a different one", "every interface is clean and at 0 K; the search lets the outer 3 to 4 Å of each crystal mix, which for a reactive metal can take up most or all of the contact, as that may be only 11 Å thick", "the search is short and can miss the lowest arrangement, and the barriers have no image lowering or band bending", "the k-mesh is shifted to leave out the zone's centre, so states at a band's very edge aren't sampled; a negative barrier means that the Fermi level lies in the band, and its size is rough", "in choosing the cells, any more or less O than a stoichiometric face has was priced at whichever end of the semiconductor's range of chemical potentials favours it least"], "caution": "Some of these results are doubtful; see the notes after them.", "electron_barrier_eV": 0.45, "hole_barrier_eV": 3.74, "hse06_band_gap_eV": 4.19, "interface_energy_J_per_m2": 1.47, "interface_energy_with_no_reservoir_J_per_m2": 1.68, "values_are": "means over the cells", "cells_without_a_result": 0, "barrier_standard_error_eV": null, "barrier_standard_error_is": null, "chemical_potentials_against_the_elements_eV": {"Ga": -2.61, "O": -1.74, "Ta": -0.21, "Co": -0.07}, "cells": [{"contact_face": "(0001)", "contact_strains_percent": [2.6, -4.2], "area_angstrom2": 67.2, "formula": "Co72Ga54O82Ta24", "electron_barrier_eV": 0.45, "hole_barrier_eV": 3.74, "interface_energy_J_per_m2": 1.47, "rough_electron_barriers_at_the_semiconductors_upper_and_lower_faces_from_the_field_in_its_middle_eV": null, "k_mesh": [4, 4, 1], "largest_force_eV_per_angstrom": 0.082, "relaxation_settled": true, "thickest_mixed_layer_angstrom": 0.0, "contact_atoms": 96, "contact_atoms_over_3.6_angstrom_from_the_semiconductors": 68, "structure_from_the_learned_potential": {"lattice_angstrom": [[4.557, 7.369, 0.0], [-4.557, 7.369, 0.0], [1.974, 1.035, 38.263]], "species": ["Ta", "Co", "Ta", "Ta", "Co", "Co", "Co", "Co", "Co", "Co", "Co", "Co", "Co", "Co", "Co", "Co", "Ta", "Co", "Ta", "Co", "Co", "Co", "Ta", "Co", "O", "O", "O", "O", "O", "Ga", "Ga", "Ga", "Ga", "Ga", "Ga", "O", "O", "O", "O", "O", "O", "O", "O", "O", "Ga", "Ga", "Ga", "Ga", "Ga", "Ga", "O", "O", "O", "O", "O", "O", "O", "O", "O", "Ga", "Ga", "Ga", "Ga", "Ga", "Ga", "O", "O", "O", "O", "O", "O", "O", "O", "O", "Ga", "Ga", "Ga", "Ga", "Ga", "Ga", "O", "O", "O", "O", "O", "O", "O", "O", "O", "Ga", "Ga", "Ga", "Ga", "Ga", "Ga", "O", "O", "O", "O", "O", "O", "O", "O", "O", "Ga", "Ga", "Ga", "Ga", "Ga", "Ga", "O", "O", "O", "O", "O", "O", "O", "O", "O", "Ga", "Ga", "Ga", "Ga", "Ga", "Ga", "O", "O", "O", "O", "O", "O", "O", "O", "O", "Ga", "Ga", "Ga", "Ga", "Ga", "Ga", "O", "O", "O", "O", "O", "O", "O", "O", "O", "Ga", "Ga", "Ga", "Ga", "Ga", "Ga", "O", "O", "O", "O", "O", "Co", "Ta", "Ta", "Co", "Co", "Co", "Co", "Co", "Co", "Co", "Ta", "Co", "Co", "Co", "Co", "Co", "Co", "Co", "Co", "Co", "Co", "Ta", "Ta", "Ta", "Ta", "Ta", "Ta", "Co", "Co", "Co", "Co", "Co", "Co", "Co", "Co", "Co", "Co", "Co", "Co", "Co", "Co", "Co", "Ta", "Ta", "Ta", "Co", "Co", "Co", "Co", "Co", "Co", "Co", "Co", "Co", "Co", "Co", "Co", "Ta", "Ta", "Ta", "Ta", "Ta", "Ta", "Co", "Co", "Co", "Co", "Co", "Co", "Co", "Co", "Co"], "cartesian_positions_angstrom": [[-0.232, 12.912, -12.53], [-2.513, 6.787, -12.53], [-0.217, 3.092, -12.514], [-0.214, 7.998, -12.519], [-0.207, 10.447, -12.507], [-0.229, 0.648, -12.496], [-2.508, 9.228, -12.485], [2.056, 9.221, -12.467], [2.041, 6.766, -12.458], [-2.509, 4.327, -12.459], [2.04, 4.334, -12.448], [-0.222, 5.538, -12.425], [-3.867, 6.852, -10.529], [-1.831, 3.106, -10.497], [-1.69, 7.983, -10.46], [0.666, 1.783, -10.446], [-1.717, 10.462, -10.455], [0.62, 9.297, -10.43], [-1.751, 5.564, -10.429], [0.566, 11.719, -10.397], [2.812, 5.559, -10.395], [0.551, 6.757, -10.386], [2.854, 7.979, -10.366], [0.551, 4.322, -10.236], [-0.095, 0.59, -9.129], [-1.103, 4.219, -9.125], [-0.211, 10.434, -9.129], [1.372, 2.961, -9.096], [2.17, 9.317, -9.046], [-0.141, 13.341, -8.54], [1.61, 6.023, -8.47], [-0.843, 7.312, -8.301], [-1.537, 2.914, -7.573], [0.007, 10.316, -7.294], [1.477, 2.873, -7.233], [1.537, 11.212, -6.947], [-0.055, 8.536, -6.82], [-1.549, 11.191, -6.87], [-1.408, 6.285, -6.686], [-0.044, 3.738, -6.799], [-0.001, 13.524, -6.68], [1.54, 6.164, -6.611], [-3.005, 8.555, -6.615], [3.039, 8.657, -6.602], [-1.548, 7.876, -5.51], [-0.021, 0.577, -5.652], [1.562, 7.928, -5.618], [3.035, 5.239, -5.536], [-0.03, 5.241, -5.597], [-3.029, 5.25, -5.633], [3.053, 6.972, -4.591], [0.028, 7.019, -4.593], [-3.054, 6.952, -4.594], [-1.54, 4.595, -4.584], [0.011, 11.918, -4.618], [1.502, 4.573, -4.573], [-1.512, 9.449, -4.425], [0.006, 2.055, -4.373], [1.502, 9.449, -4.433], [-1.519, 2.919, -3.778], [0.0, 10.288, -3.778], [1.519, 2.919, -3.778], [3.038, 6.838, -2.711], [0.0, 6.838, -2.711], [-3.038, 6.838, -2.711], [-1.519, 7.698, -2.136], [0.0, 0.329, -2.136], [1.519, 7.698, -2.136], [3.038, 5.181, -1.928], [0.0, 5.181, -1.928], [-3.038, 5.181, -1.928], [-1.519, 2.778, -1.917], [0.0, 10.147, -1.917], [1.519, 2.778, -1.917], [-1.519, 4.521, -0.912], [0.0, 11.89, -0.912], [1.519, 4.521, -0.912], [-1.519, 9.18, -0.887], [0.0, 1.811, -0.887], [1.519, 9.18, -0.887], [-1.519, 10.923, 0.118], [0.0, 3.554, 0.118], [1.519, 10.923, 0.118], [3.038, 8.52, 0.129], [0.0, 8.52, 0.129], [-3.038, 8.52, 0.129], [-1.519, 6.003, 0.337], [0.0, 13.372, 0.337], [1.519, 6.003, 0.337], [3.038, 6.863, 0.912], [0.0, 6.863, 0.912], [-3.038, 6.863, 0.912], [-1.519, 10.782, 1.979], [0.0, 3.413, 1.979], [1.519, 10.782, 1.979], [-1.519, 4.273, 2.554], [0.0, 11.642, 2.554], [1.519, 4.273, 2.554], [-1.519, 9.124, 2.762], [0.0, 1.755, 2.762], [1.519, 9.124, 2.762], [3.038, 6.722, 2.774], [0.0, 6.722, 2.774], [-3.038, 6.722, 2.774], [3.038, 8.465, 3.778], [0.0, 8.465, 3.778], [-3.038, 8.465, 3.778], [-1.519, 5.754, 3.804], [0.0, 13.123, 3.804], [1.519, 5.754, 3.804], [-1.523, 7.498, 4.816], [0.009, 0.121, 4.834], [1.525, 7.497, 4.806], [3.041, 5.105, 4.843], [-0.002, 5.108, 4.844], [-3.04, 5.114, 4.839], [-1.522, 2.565, 5.053], [0.002, 9.934, 5.066], [1.514, 2.551, 5.07], [-1.526, 10.808, 5.59], [-0.004, 3.438, 5.589], [1.524, 10.823, 5.59], [1.55, 7.333, 6.65], [-1.528, 7.331, 6.658], [0.018, 14.698, 6.683], [0.007, 8.172, 7.243], [3.058, 8.197, 7.269], [-3.024, 8.182, 7.336], [1.545, 5.651, 7.39], [-1.575, 5.668, 7.438], [1.53, 10.673, 7.469], [-1.526, 10.625, 7.477], [-0.01, 3.301, 7.475], [0.021, 13.042, 7.52], [0.056, 9.702, 8.358], [-0.011, 5.054, 8.376], [3.038, 5.017, 8.479], [3.043, 9.706, 8.5], [-3.045, 9.716, 8.504], [-3.042, 5.027, 8.557], [1.541, 9.035, 9.497], [1.512, 4.109, 9.516], [-0.034, 6.506, 9.561], [0.006, 1.722, 9.541], [-1.558, 4.098, 9.561], [-0.063, 11.307, 9.587], [-1.474, 9.068, 9.632], [3.002, 6.514, 9.67], [-3.085, 6.514, 9.846], [4.488, 7.4, 10.228], [1.436, 7.36, 10.265], [-1.49, 7.314, 10.4], [-0.624, 10.172, 11.054], [1.377, 4.217, 11.358], [-1.514, 4.006, 11.428], [0.05, 8.152, 11.589], [1.594, 6.156, 11.833], [-1.364, 6.008, 11.823], [3.96, 7.672, 12.027], [-2.782, 8.789, 12.072], [-2.037, 10.311, 13.043], [0.099, 6.607, 13.173], [0.162, 1.724, 13.254], [0.273, 9.064, 13.313], [0.156, 4.092, 13.387], [2.412, 10.268, 13.389], [2.503, 7.798, 13.401], [2.407, 5.357, 13.426], [-2.193, 5.426, 13.452], [0.123, 13.924, 13.454], [0.184, 11.527, 13.5], [-2.167, 7.826, 13.522], [1.0, 7.847, 15.338], [-1.455, 11.474, 15.374], [0.959, 5.303, 15.376], [3.129, 9.029, 15.385], [1.014, 2.937, 15.387], [0.986, 10.204, 15.397], [-3.59, 7.783, 15.416], [-1.41, 6.587, 15.434], [1.001, 12.786, 15.448], [-1.28, 9.041, 15.459], [-1.312, 4.116, 15.492], [3.239, 6.566, 15.516], [0.142, 1.676, 17.445], [0.15, 6.581, 17.444], [0.139, 11.494, 17.465], [-2.157, 5.41, 17.524], [-2.153, 10.315, 17.499], [2.389, 7.872, 17.505], [-2.155, 7.754, 17.508], [2.391, 5.284, 17.51], [2.394, 10.205, 17.506], [0.275, 13.956, 17.525], [0.284, 4.124, 17.505], [0.271, 9.033, 17.502], [3.235, 9.034, 19.562], [-1.32, 6.58, 19.566], [-1.324, 11.49, 19.566], [0.96, 2.897, 19.563], [0.96, 7.81, 19.562], [0.957, 12.724, 19.571], [-1.318, 4.122, 19.562], [-1.319, 9.036, 19.56], [3.234, 6.58, 19.559], [-3.596, 7.81, 19.567], [0.958, 5.35, 19.562], [0.96, 10.264, 19.564], [-2.916, 9.036, 21.615], [1.648, 6.576, 21.616], [1.643, 11.493, 21.616], [-0.48, 2.838, 21.619], [-0.476, 7.751, 21.615], [-0.484, 12.668, 21.622], [4.076, 7.863, 21.618], [-0.477, 5.41, 21.62], [-0.478, 10.327, 21.619], [-2.784, 6.581, 21.687], [1.772, 4.124, 21.688], [1.774, 9.036, 21.683], [-1.336, 4.121, 23.639], [-1.339, 9.036, 23.627], [3.218, 6.583, 23.654], [-3.65, 7.87, 23.716], [0.918, 5.412, 23.728], [0.913, 10.323, 23.71], [0.914, 2.844, 23.724], [0.923, 7.747, 23.71], [0.907, 12.66, 23.721], [3.35, 9.034, 23.715], [-1.206, 6.576, 23.71], [-1.213, 11.498, 23.726]]}, "structure_relaxed_in_r2scan": {"lattice_angstrom": [[4.557, 7.369, 0.0], [-4.557, 7.369, 0.0], [2.192, 0.928, 38.521]], "species": ["Ta", "Co", "Ta", "Ta", "Co", "Co", "Co", "Co", "Co", "Co", "Co", "Co", "Co", "Co", "Co", "Co", "Ta", "Co", "Ta", "Co", "Co", "Co", "Ta", "Co", "O", "O", "O", "O", "O", "Ga", "Ga", "Ga", "Ga", "Ga", "Ga", "O", "O", "O", "O", "O", "O", "O", "O", "O", "Ga", "Ga", "Ga", "Ga", "Ga", "Ga", "O", "O", "O", "O", "O", "O", "O", "O", "O", "Ga", "Ga", "Ga", "Ga", "Ga", "Ga", "O", "O", "O", "O", "O", "O", "O", "O", "O", "Ga", "Ga", "Ga", "Ga", "Ga", "Ga", "O", "O", "O", "O", "O", "O", "O", "O", "O", "Ga", "Ga", "Ga", "Ga", "Ga", "Ga", "O", "O", "O", "O", "O", "O", "O", "O", "O", "Ga", "Ga", "Ga", "Ga", "Ga", "Ga", "O", "O", "O", "O", "O", "O", "O", "O", "O", "Ga", "Ga", "Ga", "Ga", "Ga", "Ga", "O", "O", "O", "O", "O", "O", "O", "O", "O", "Ga", "Ga", "Ga", "Ga", "Ga", "Ga", "O", "O", "O", "O", "O", "O", "O", "O", "O", "Ga", "Ga", "Ga", "Ga", "Ga", "Ga", "O", "O", "O", "O", "O", "Co", "Ta", "Ta", "Co", "Co", "Co", "Co", "Co", "Co", "Co", "Ta", "Co", "Co", "Co", "Co", "Co", "Co", "Co", "Co", "Co", "Co", "Ta", "Ta", "Ta", "Ta", "Ta", "Ta", "Co", "Co", "Co", "Co", "Co", "Co", "Co", "Co", "Co", "Co", "Co", "Co", "Co", "Co", "Co", "Ta", "Ta", "Ta", "Co", "Co", "Co", "Co", "Co", "Co", "Co", "Co", "Co", "Co", "Co", "Co", "Ta", "Ta", "Ta", "Ta", "Ta", "Ta", "Co", "Co", "Co", "Co", "Co", "Co", "Co", "Co", "Co"], "cartesian_positions_angstrom": [[-0.316, 12.898, -12.606], [-2.564, 6.795, -12.615], [-0.291, 3.068, -12.597], [-0.262, 7.973, -12.588], [-0.253, 10.434, -12.544], [-0.309, 0.62, -12.571], [-2.548, 9.198, -12.552], [2.0, 9.205, -12.544], [1.985, 6.74, -12.518], [-2.575, 4.323, -12.541], [1.976, 4.291, -12.493], [-0.278, 5.52, -12.523], [-3.861, 6.767, -10.581], [-1.798, 3.112, -10.546], [-1.668, 7.969, -10.499], [0.678, 1.806, -10.524], [-1.68, 10.452, -10.421], [0.624, 9.211, -10.368], [-1.68, 5.555, -10.498], [0.562, 11.779, -10.45], [2.795, 5.564, -10.402], [0.577, 6.776, -10.426], [2.923, 7.979, -10.393], [0.554, 4.308, -10.27], [-0.074, 0.589, -9.134], [-1.142, 4.249, -9.106], [-0.204, 10.456, -9.086], [1.43, 2.909, -9.063], [2.192, 9.297, -9.063], [-0.208, 13.42, -8.536], [1.583, 6.028, -8.486], [-0.866, 7.259, -8.33], [-1.548, 2.939, -7.606], [-0.004, 10.313, -7.274], [1.482, 2.87, -7.229], [1.528, 11.193, -6.897], [-0.049, 8.541, -6.758], [-1.549, 11.161, -6.784], [-1.419, 6.274, -6.657], [-0.044, 3.729, -6.781], [-0.009, 13.537, -6.652], [1.541, 6.162, -6.59], [-3.009, 8.568, -6.559], [3.036, 8.685, -6.58], [-1.541, 7.881, -5.51], [-0.027, 0.586, -5.651], [1.554, 7.937, -5.636], [3.034, 5.248, -5.524], [-0.025, 5.238, -5.597], [-3.025, 5.253, -5.627], [3.05, 6.981, -4.575], [0.024, 7.015, -4.572], [-3.047, 6.949, -4.573], [-1.535, 4.594, -4.562], [0.014, 11.932, -4.58], [1.5, 4.582, -4.538], [-1.512, 9.433, -4.373], [0.004, 2.046, -4.338], [1.505, 9.437, -4.397], [-1.519, 2.919, -3.778], [0.0, 10.288, -3.778], [1.519, 2.919, -3.778], [3.038, 6.838, -2.711], [0.0, 6.838, -2.711], [-3.038, 6.838, -2.711], [-1.519, 7.698, -2.136], [0.0, 0.329, -2.136], [1.519, 7.698, -2.136], [3.038, 5.181, -1.928], [0.0, 5.181, -1.928], [-3.038, 5.181, -1.928], [-1.519, 2.778, -1.917], [0.0, 10.147, -1.917], [1.519, 2.778, -1.917], [-1.519, 4.521, -0.912], [0.0, 11.89, -0.912], [1.519, 4.521, -0.912], [-1.519, 9.18, -0.887], [0.0, 1.811, -0.887], [1.519, 9.18, -0.887], [-1.519, 10.923, 0.118], [0.0, 3.554, 0.118], [1.519, 10.923, 0.118], [3.038, 8.52, 0.129], [0.0, 8.52, 0.129], [-3.038, 8.52, 0.129], [-1.519, 6.003, 0.337], [0.0, 13.372, 0.337], [1.519, 6.003, 0.337], [3.038, 6.863, 0.912], [0.0, 6.863, 0.912], [-3.038, 6.863, 0.912], [-1.519, 10.782, 1.979], [0.0, 3.413, 1.979], [1.519, 10.782, 1.979], [-1.519, 4.273, 2.554], [0.0, 11.642, 2.554], [1.519, 4.273, 2.554], [-1.519, 9.124, 2.762], [0.0, 1.755, 2.762], [1.519, 9.124, 2.762], [3.038, 6.722, 2.774], [0.0, 6.722, 2.774], [-3.038, 6.722, 2.774], [3.038, 8.465, 3.778], [0.0, 8.465, 3.778], [-3.038, 8.465, 3.778], [-1.519, 5.754, 3.804], [0.0, 13.123, 3.804], [1.519, 5.754, 3.804], [-1.527, 7.492, 4.808], [0.007, 0.118, 4.81], [1.518, 7.495, 4.797], [3.039, 5.1, 4.819], [-0.002, 5.098, 4.818], [-3.041, 5.108, 4.815], [-1.52, 2.591, 5.012], [0.0, 9.956, 5.024], [1.508, 2.575, 5.028], [-1.53, 10.806, 5.59], [-0.006, 3.442, 5.608], [1.523, 10.824, 5.595], [1.528, 7.339, 6.667], [-1.541, 7.315, 6.676], [0.012, 14.696, 6.679], [-0.016, 8.193, 7.201], [3.054, 8.214, 7.195], [-3.036, 8.205, 7.275], [1.502, 5.673, 7.421], [-1.577, 5.666, 7.471], [1.527, 10.688, 7.444], [-1.545, 10.657, 7.446], [-0.018, 3.302, 7.472], [0.013, 13.073, 7.546], [0.039, 9.711, 8.352], [-0.034, 5.064, 8.46], [3.016, 5.032, 8.49], [3.043, 9.695, 8.467], [-3.058, 9.709, 8.498], [-3.046, 5.027, 8.609], [1.543, 8.986, 9.362], [1.494, 4.107, 9.514], [-0.101, 6.479, 9.691], [-0.012, 1.666, 9.497], [-1.549, 4.052, 9.583], [-0.045, 11.334, 9.535], [-1.515, 9.103, 9.535], [2.943, 6.511, 9.693], [-3.049, 6.501, 9.879], [4.484, 7.341, 10.213], [1.374, 7.405, 10.312], [-1.523, 7.433, 10.526], [-0.634, 10.239, 11.038], [1.317, 4.102, 11.379], [-1.421, 3.765, 11.457], [0.073, 8.46, 11.438], [1.611, 6.409, 11.996], [-1.41, 6.397, 12.145], [4.063, 7.514, 12.027], [-2.752, 8.693, 11.975], [-2.014, 10.22, 13.063], [0.154, 6.39, 13.385], [0.275, 1.529, 13.277], [0.31, 8.886, 13.336], [0.126, 3.925, 13.342], [2.383, 10.088, 13.449], [2.509, 7.717, 13.238], [2.455, 5.187, 13.411], [-2.217, 5.156, 13.422], [0.16, 13.763, 13.491], [0.147, 11.357, 13.644], [-2.105, 7.689, 13.495], [1.022, 7.703, 15.395], [-1.402, 11.335, 15.492], [1.015, 5.157, 15.444], [3.178, 8.881, 15.415], [1.051, 2.806, 15.406], [1.042, 10.074, 15.52], [-3.551, 7.655, 15.45], [-1.39, 6.44, 15.505], [1.039, 12.654, 15.533], [-1.233, 8.904, 15.527], [-1.252, 3.989, 15.566], [3.295, 6.43, 15.577], [0.13, 1.544, 17.482], [0.142, 6.446, 17.51], [0.142, 11.36, 17.549], [-2.139, 5.271, 17.624], [-2.149, 10.165, 17.601], [2.409, 7.724, 17.596], [-2.14, 7.644, 17.598], [2.405, 5.162, 17.601], [2.417, 10.08, 17.607], [0.267, 13.828, 17.6], [0.266, 3.987, 17.593], [0.269, 8.894, 17.582], [3.315, 8.906, 19.672], [-1.252, 6.455, 19.682], [-1.259, 11.364, 19.688], [1.03, 2.764, 19.673], [1.032, 7.678, 19.676], [1.024, 12.599, 19.696], [-1.254, 3.998, 19.686], [-1.242, 8.909, 19.678], [3.3, 6.451, 19.682], [-3.53, 7.692, 19.672], [1.023, 5.221, 19.685], [1.032, 10.134, 19.688], [-2.777, 8.912, 21.761], [1.789, 6.455, 21.771], [1.786, 11.37, 21.777], [-0.357, 2.723, 21.753], [-0.352, 7.637, 21.751], [-0.36, 12.55, 21.762], [4.199, 7.727, 21.754], [-0.358, 5.274, 21.76], [-0.355, 10.19, 21.756], [-2.642, 6.455, 21.857], [1.916, 4.001, 21.86], [1.925, 8.914, 21.851], [-1.236, 4.001, 23.801], [-1.257, 8.917, 23.776], [3.318, 6.458, 23.806], [-3.536, 7.736, 23.886], [1.03, 5.282, 23.897], [1.034, 10.183, 23.889], [1.03, 2.729, 23.885], [1.032, 7.634, 23.886], [1.022, 12.541, 23.901], [3.454, 8.914, 23.893], [-1.118, 6.456, 23.875], [-1.105, 11.373, 23.901]]}}], "notes_on_the_results": {"why_null": "Values of barrier_standard_error_eV, barrier_standard_error_is and rough_electron_barriers_at_the_semiconductors_upper_and_lower_faces_from_the_field_in_its_middle_eV that aren't known to be sound are left out.", "notes": ["at electron barriers under 0.31 eV the Fermi level is inside r²SCAN's own conduction band, whose electrons may hold the barrier up", "the search could add or remove atoms at the chemical potentials given, as if from a reservoir, and the interface energy includes what that gained; had the two crystals been their only source, with pure elements left over, the same cells would give 1.68 J/m², or less if those elements reacted in turn", "the valence edge is the highest level on the k-mesh, without spin–orbit coupling, so the gap and the hole barrier may be a little over this method's converged values", "the learned potential has no spin; in r²SCAN the moments were started parallel, and some may have turned over; no other start was tried, though another order may lie lower, and the real crystal may be antiferromagnetic or nonmagnetic"]}, "run_times": ["structure search with the learned potential PET-MAD (232 atoms): 1,645 s on 16 vCPUs (AMD EPYC).", "r²SCAN relaxation (232 atoms): 2,157 s on 16 vCPUs (Intel Xeon).", "r²SCAN single point (232 atoms): 16,431 s on 60 vCPUs (Intel Xeon).", "r²SCAN relaxation of the bulk contact, strained and unstrained, in the DFT code (12 atoms): 2,742 s on 4 vCPUs (Intel Xeon)."]}